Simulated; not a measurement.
{"formula": "LaGeSbO6", "space_group": "P312", "property": "large polarons", "method": {"name": "r²SCAN, by Fröhlich's model and Feynman's solution of it, from the band masses, the Born charges and the vibrations at Γ", "program": "dft", "known_error": "In our tests on six simple semiconductors and halides, the electrons' coupling lay within 20% of the value that follows from measurements in five (listed by Devreese, arXiv:cond-mat/0004497) and was half of it in CuCl (whose measured phonon we took from memory), and holes, edges of d or f bands and compounds of Pb, Bi or Po weren't tested."}, "notes": ["Spin–orbit coupling is left out. Where an edge is made of the levels of Sb, other than s levels, it can change that carrier's mass severalfold, and the other values change with the mass.", "Masses are in electron masses, at the polar phonons' energy from each band edge, and α is the Fröhlich coupling. The model leaves out short-range forces, which can trap a carrier whatever its α.", "Here k is in the reciprocal vectors of the cell that is given.", "The remaining notes are on the crystal's structure and ground state.", "The gap in r²SCAN is typically 20 to 30% too narrow, by our tests."], "caution": "Some of these results are doubtful; see the notes after them.", "values": {"electron_frohlich_coupling": 2.24, "electron_polaron_binding_meV": 139, "electron_polaron_mass_m_e": 0.77, "hole_frohlich_coupling": null, "hole_polaron_binding_meV": null, "hole_polaron_mass_m_e": null, "mean_longitudinal_polar_phonon_meV": 60}, "structure": {"cell": {"a": 5.127, "c": 5.246}, "sites": [["La", "1a", 0, 0, 0], ["Ge", "1d", "1/3", "2/3", 0.5], ["Sb", "1f", "2/3", "1/3", 0.5], ["O", "6l", 0.0116, 0.3803, 0.2933]], "relaxed_in": "r²SCAN", "starting_structure": "a calculated one, made by putting other elements into a structure from the Materials Project or the Crystallography Open Database and relaxing it with the learned potential PET-OMat"}, "ground_state": {"method": "r²SCAN", "program": "dft", "energy_above_hull_meV_per_atom": 0, "magnetic_order": "none"}, "notes_on_the_results": {"notes": ["ε∞ is 3.69 and ε₀ is 14.4, and 1/ε∞ − 1/ε₀, as a mean over directions, is 0.202. The longitudinal polar modes that screen most lie between 20 and 89 meV. One mean stands for them only roughly.", "Electrons, at Γ: the conductivity mass is 0.50, and α uses ⟨√m⟩² = 0.50. Summed over the polar modes, α is 2.24, and with a mean phonon of 60 meV the length √(ħ/2mω) is 11.3 Å. The polaron is bound by 139 meV, and its mass is 0.77.", "Holes, at a point near k = (0.25, 0, 0): the conductivity mass is 3.0, and α uses ⟨√m⟩² = 4.3. Summed over the polar modes, α is 6.54, and with a mean phonon of 60 meV the length √(ħ/2mω) is 3.9 Å. The polaron is bound by 448 meV, and its mass is 280. With the band's anisotropy, the coupling is taken to add to the polaron's mass as α = 9.69 would in a round band. By direction and band, the masses run from about 1.4 to 15 or more, so one mass stands for them only roughly. The polaron's binding and mass are unsure, since so strongly coupled a carrier may well trap itself and hop, which a large polaron's model doesn't describe. None of these numbers for the holes counts as a value, since in r²SCAN another valley at a point near k = (0.34, 0.33, 0.23), or a flat stretch of the band, lies within 0.05 eV of their edge, and the model leaves that out."]}, "run_times": {"this_property": ["r²SCAN DFPT Γ-point phonons, permittivity and Born charges with their ground state (9 atoms, 81 k-points, further k-points of its own for the field's response): 40 s on 4 vCPUs (Intel Xeon 6975P-C).", "r²SCAN single point with band energies, 5 runs (9 atoms, 81 k-points): from 7 s (bands at 21 k-points) to 28 s (bands at 203 k-points) on 4 vCPUs (AMD EPYC), summing to 65 s.", "Together these used 7.0 vCPU-minutes."]}}